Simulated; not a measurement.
{"defect": "a dangling bond on Ge, backed by three Ge", "passivant": "H", "place": "1.5 Å into the Ge from interface 2, Ge(001) under GeO₂", "stack": "GeO₂ on Ge(001)", "series": ["one dangling bond's passivants (at H101, a dangling bond on Ge, backed by three Ge) in a stack of GeO₂ on Ge(001), by the passivant", "H on the dangling bonds in a stack of GeO₂ on Ge(001)"], "model": "The clean cell has 193 atoms and is 11.4 × 11.4 Å in the plane. It repeats 18 Å of Ge and 11 Å of amorphous GeO₂, with no vacuum. In the plane the Ge has r²SCAN's lattice constant (a = 5.677 Å). The film is one small, fully bonded network of about 3.6 g/cm³, which stands in for the glass. The channel's atoms with one, two and three bonds to O number 4, 4 and 0 at interface 1, and 1, 4 and 3 at interface 2. The cell is one of 48 networks that were annealed by switching bonds under a model of springs, with six H atoms on chosen sorts of site. The learned potential PET-MAD relaxed the lowest, and r²SCAN chose among eight for a low energy, a clean gap, a small field in the channel and a usual density. The cell was aged until 47 anneals and pushes with PET-MAD proposed nothing that r²SCAN put 0.01 eV lower. r²SCAN then relaxed its atoms and its period. A real interface has many local structures, and this is only one.", "method": "Plane-wave PAW DFT in our DFT code, with waves that fade out about a cutoff of 510 eV and end at 561, the one k-point (¼, ¼, ¼) and 0.01 eV of Gaussian smearing. The meta-GGA r²SCAN and the screened hybrid HSE06 each relaxed all the atoms, at a fixed lattice. The learned potential PET-MAD, which knows no charge, relaxed 10 starts of the bare defect and 12 with the passivant, and proposed their forms. Rough neutral single points, and then the relaxed states' orbitals, suggested which charges could be stable with the Fermi level between about -1.6 and 2.0 eV on HSE06's scale below. No charge past ±4 was tried, nor past ±2 in a cell that differs from the clean one only by an O atom or an added H. r²SCAN relaxed the likeliest forms, and any that were built by rule, with the charge +1, 0 or −1 when bare and 0, −1 or −2 with the passivant. In each charge that the passivated one held, it also relaxed any new form among the lowest two that another learned potential found from those forms and 32 or more distortions. HSE06 relaxed the lowest of them, and further starts. Each charge's lowest state was then solved again with a free spin and a search for lower electronic states. A charge counts only if it stays at the defect, and its periodic images are removed by this study's own solution of Komsa and Pasquarello's model for layered dielectrics. The single points are only of the charges that HSE06 holds. So small a cell can't show a shallow level. A layer's band edges are calculated apart, in the same functional on a k-mesh, and lined up by the potential at its inner atoms. They are the bulk material's, and lack a thin layer's confinement, though a monolayer's are those of the lone sheet. A crystal's have r²SCAN's shift from spin–orbit coupling, which nothing else has, and a glass's lie in the tails of its bands. No energy has vibrations or temperature.", "known_errors": "Against 10 measured activation energies of H₂'s reaction with dangling bonds and of the H's loss, with zero-point terms, HSE06 was 0.35 eV off on average (16% of their size). That missed our marks, but beat predicting no change between like cases. The others' mean misses were: HISS 0.36 eV (17%), r²SCAN 0.39 eV (18%). At the Si and Ge of a channel, its barriers counted from H₂ in the gas were on average 0.33 eV too low (21%), and its energies to free an H atom 0.48 eV too high (18%). Some of the measured barriers count from H₂ dissolved in the oxide, which could move that first error by 0.1 eV (6%) either way. Those are all in Si, SiGe, SiC or SiO₂, and no other material's, passivant's or step's energy was checked. r²SCAN's anharmonic X–H stretches were on average 2.6% from 12 measured ones, some of them on free surfaces. That failed our check, as it did no better between like cases than predicting no change. Against 10 measured levels of dangling bonds at Si and SiC under SiO₂, HSE06 was 0.58 eV off on average (28% of the gap). That failed our check, as it did no better between like cases than predicting no change. On Si its +1/0 levels were on average 0.31 eV too low (28%), and its 0/−1 levels 0.13 eV too high (12%). On SiC those of a C adatom over a second-layer C, which may not be the measured centre, were 2.01 eV too high (62%). Against 46 measured levels of main-group defects in bulk crystals, placed in the middle of such stacks' channels, HSE06 gave a value for 43, and was 0.13 eV off on average (7% of the gap). That missed our marks, but beat predicting no change between like cases. Against 24 measured levels of transition metals placed likewise, HSE06 was 0.18 eV off on average (13% of the gap). That passed our check. Against 9 measured levels in insulators, which are less surely assigned, HSE06 gave a value for 7, and was 0.54 eV off on average (8% of the insulator's calculated gap), mostly too low. That missed our marks, but beat predicting no change between like cases. Against 36 measured valence offsets at insulators, HSE06 was 0.73 eV off on average (36% of their size), mostly too low. That missed our marks, but beat predicting no change between like cases. HSE06's isotropic hyperfine couplings were a median of 22% from 9 measured ones. That missed our marks, but beat predicting no change between like cases. This stack's HSE06 barrier for holes from Ge into amorphous GeO₂, as a mean over its interfaces, is 0.64 eV (16%) under the median of 3 laboratories' measurements, which span 0.9 eV. A 4×4 k-mesh moved r²SCAN's formation energies of seven defects by up to 0.03 eV (about 1%) in a stack on Si that is 12 Å wide, and a Si vacancy's by 0.18 eV (about 5%) in one of 11 Å. The search for forms had one round unless the method says two, and it can miss a lower one, above all in a glass. After one round, a harder search put some charge over 0.1 eV lower in r²SCAN in 18 of 70 random defects, by 0.55 eV on average (19% of those formation energies) and up to 1.3. After two, a third round did so in 8 of 50 others, by 0.47 eV on average (23% of those formation energies) and up to 1.0. A state with fewer than two unpaired electrons had our DFT code's light search for lower electronic states, and its standard one lowered none of 180 such states. In 139 defects, VASP's r²SCAN levels on the same structures differed by 0.02 eV on average (0.8% of the first layer's HSE06 gap). In 73 cases drawn at random, a wider search from another seed found a passivated form over 0.1 eV lower in r²SCAN for 21, by up to 3.44 eV (74% of its binding energy). In 69 cases, VASP's r²SCAN binding energy on the same structures differed by 0.03 eV on average (0.5%).", "notes": ["The passivated site is the clean stack's own, which was built round this H.", "In each charge the search preferred forms in which the passivant stays as a cap on that atom. One with other bonds can be lower.", "The lone interstitial: In HSE06's charge +1 it brings the new bonds Ge50–H194 and Ge58–H194. In HSE06's charge −1 it brings the new bond Ge58–H194.", "Bare: At a level outside the gap of Ge, one of the two charges would in time give its carrier to those bands. It stays at the defect here, since this thin cell's gap is wider or its own atoms hold it.", "With the passivant: Other charges were tried only in r²SCAN, which gave none that HSE06 took up. This cell can't show a shallow level."], "conventions": "Edges, levels and orbitals count from each functional's own valence edge of Ge, where that layer comes nearest to the bare defect, though a lone interstitial inside that layer counts from the edge at its own place. A built-in field makes that edge vary with depth, which moves any energy that changes the charge. A binding energy is what it takes to remove the passivant, and a reaction energy is negative where passivation gives energy off. An energy at an edge or at mid-gap has the Fermi level there in Ge, and each defect in its lowest held charge. Atoms keep their numbers in the clean stack, added ones follow those, and z runs across the layers. Each near atom is at its periodic image nearest the defect, so a bond may cross the cell's edge. An IAO charge is an atom's charge in our DFT code's intrinsic atomic orbitals.", "band_edges_eV": {"HSE06": {"Ge": {"valence": 0.0, "conduction": 0.67}, "amorphous GeO₂": {"valence": -3.17, "conduction": 2.01}}, "HISS": {"Ge": {"valence": 0.0, "conduction": 0.93}, "amorphous GeO₂": {"valence": -3.67, "conduction": 2.62}}, "TASK": {"Ge": {"valence": 0.0, "conduction": 0.73}, "amorphous GeO₂": {"valence": -2.78, "conduction": 2.45}}, "r²SCAN": {"Ge": {"valence": 0.0, "conduction": 0.26}, "amorphous GeO₂": {"valence": -2.48, "conduction": 1.46}}, "G₀W₀ from HSE06, in the bulk crystal, on HSE06's scale, with no like correction to the defect's levels": {"known_error": "G₀W₀'s edges aren't shown to be better than the hybrids'.", "Ge": {"valence": -0.51, "conduction": 0.27}}}, "binding_energy_eV": {"against a free H atom": {"with both in charge 0": {"HSE06": 3.08, "HISS": 3.18, "r²SCAN": 3.1}, "at the valence edge": {"HSE06": 3.08, "HISS": 3.18, "r²SCAN": 2.93}, "at mid-gap": {"HSE06": 2.77, "HISS": 2.99, "r²SCAN": 2.8}, "at the conduction edge": {"HSE06": 2.43, "HISS": 2.53, "r²SCAN": 2.67}}, "against interstitial H, as found at one place 6.3 Å into the Ge": {"at the valence edge, where HSE06 gives that the charge +1": {"HSE06": 2.08, "r²SCAN": 1.98}, "at mid-gap, where HSE06 gives that the charge −1": {"HSE06": 2.1, "r²SCAN": 1.98}, "at the conduction edge, where HSE06 gives that the charge −1": {"HSE06": 1.43, "r²SCAN": 1.78}}}, "reaction_energy_at_mid-gap_eV": {"exchanging atoms with H₂ molecules": {"HSE06": -0.5, "HISS": -0.73, "r²SCAN": -0.47}}, "effect on the gap of Ge": {"bare, it has a deep level in the gap; with the passivant, it is neutral across the gap": ["HSE06", "HISS"], "bare, it has the charge −1 across the gap, as a fixed charge or an ionised acceptor; with the passivant, it is neutral across the gap": ["r²SCAN"]}, "lowest_held_charges_as_the_Fermi_level_rises_through_that_gap": {"bare": {"HSE06": ["0", "−1"], "HISS": ["0", "−1"], "TASK": ["−1"], "r²SCAN": ["−1"]}, "passivated": {"HSE06": ["0"], "HISS": ["0"], "r²SCAN": ["0"]}}, "charge_transition_levels_eV": {"bare": {"+1/0": {"HSE06": -0.5, "HISS": -0.43}, "0/−1": {"HSE06": 0.02, "HISS": 0.27, "TASK": -0.08, "r²SCAN": -0.17}}, "passivated": "No deep level was found."}, "agreement_of_the_functionals": {"spread_of_the_binding_energy_at_mid-gap": "0.22 eV, or 8% of HSE06's binding energy", "all_give_the_reaction_with_the_elements_one_sign": true, "all_give_one_effect_on_the_gap": false}, "bare_at_mid-gap_in_HSE06": [{"charge": "−1", "net_spin_moment_mu_B": 0, "atoms": [{"atom": "Ge6", "bonds_angstrom": {"Ge16": 2.471, "Ge100": 2.473, "Ge9": 2.493}, "bond_angles_degrees": [95.8, 98.0, 103.7], "iao_charge": -0.21, "iao_charge_in_the_clean_stack": -0.02}], "largest_move_of_a_host_atom_angstrom": {"within 5 Å": 0.57, "beyond": 0.06}, "localised_orbitals": [{"eV": -0.4, "spin": "both", "filling": 1.0, "share_on_the_near_atoms": 0.59, "largest_shares": {"Ge6": 0.3, "Ge9": 0.07, "Ge16": 0.07, "Ge21": 0.05}}], "included_correction_for_periodic_images_eV": 0.05}], "passivated_in_HSE06": [{"charge": "0", "net_spin_moment_mu_B": 0, "atoms": [{"atom": "Ge6", "bonds_angstrom": {"H101": 1.529, "Ge16": 2.416, "Ge100": 2.418, "Ge9": 2.432}, "bond_angles_degrees": [103.4, 106.2, 107.8, 108.4, 110.9, 118.9], "iao_charge": -0.02, "iao_charge_in_the_clean_stack": -0.02}, {"atom": "H101", "bonds_angstrom": {"Ge6": 1.529}, "iao_charge": -0.04, "iao_charge_in_the_clean_stack": -0.04}], "distances_across_the_defect_angstrom": {"Ge6–H101": 1.53}, "largest_move_of_a_host_atom_angstrom": {"within 5 Å": 0.0, "beyond": 0.01}, "included_correction_for_periodic_images_eV": 0.0, "near_atoms_angstrom": {"H101": [0.49, 0.53, -0.25], "Ge6": [-0.49, -0.53, 0.25], "Ge16": [-1.93, 0.7, 1.75], "Ge9": [0.86, -2.15, 1.48], "Ge100": [-1.8, -1.29, -1.63], "O168": [1.04, 0.61, -2.65], "O149": [-0.78, -1.5, -3.05], "Ge3": [2.71, 2.53, 0.01], "Ge24": [-0.46, 2.15, 2.99], "Ge17": [2.23, -0.7, 2.92], "O176": [-3.05, -0.18, -2.17], "Ge128": [1.94, 2.11, -2.43], "Ge11": [0.87, 3.5, 1.38], "Ge116": [0.08, -0.21, -3.87], "Ge7": [-3.22, 2.22, 0.38], "O174": [-2.09, 3.34, -0.47], "Ge12": [3.62, 0.74, 1.47], "O160": [-2.53, -2.86, -1.3], "O178": [0.68, 3.24, -2.91]}}], "hydrogen's_vibrations_in_r²SCAN": {"charge": "0", "stretches_with_only_that_bond's_atoms_moving_per_cm": [{"bond": "Ge6–H101", "length_angstrom": 1.527, "with_H": {"harmonic": 2118, "anharmonic_fundamental": 2049}, "with_D": {"harmonic": 1508, "anharmonic_fundamental": 1473}}], "harmonic_modes_of_its_H_with_all_other_atoms_held_per_cm": [548, 585, 2106], "their_zero_point_energy_eV": {"H": 0.201, "D": 0.142}}, "charges_tried_and_not_held_with_the_passivant": {"r²SCAN": {"−1": "an electron lay in the stack's own empty states, wholly or in part", "−2": "an electron lay in the stack's own empty states, wholly or in part"}}, "run_times": ["r²SCAN relaxation in our DFT code, 41 runs (192 to 194 atoms): 77 to 2,552 s each on 16 vCPUs (AMD EPYC, AMD EPYC 9755, Intel Xeon).", "search of the defect's forms with the learned potential PET-MAD, 4 runs (192 to 194 atoms): 124 to 215 s each on 16 vCPUs (AMD EPYC, Intel Xeon).", "r²SCAN single point with a search for lower states in our DFT code, 9 runs (192 to 194 atoms): 155 to 633 s each on 16 vCPUs (AMD EPYC, Intel Xeon, Intel Xeon Platinum 8488C).", "r²SCAN rough single points on the proposed forms in our DFT code, 7 runs (192 to 194 atoms): 88 to 159 s each on 16 vCPUs (AMD EPYC, Intel Xeon).", "HSE06 relaxation in our DFT code, 5 runs (193 to 194 atoms): 317 to 1,253 s each on 32 vCPUs (AMD EPYC, AMD EPYC 9755, Intel Xeon).", "HSE06 single point with a search for lower states in our DFT code, 5 runs (192 to 193 atoms): 40 to 51 s each on one H200.", "HSE06 relaxation in our DFT code, 3 runs (192 atoms): 18 to 32 s each on one H200.", "HISS single point with a search for lower states in our DFT code, 5 runs (192 to 193 atoms): 55 to 70 s each on one H200.", "TASK single point with a search for lower states in our DFT code, 4 runs (192 to 193 atoms): 150 to 564 s each on 16 vCPUs (AMD EPYC).", "relaxations with a learned potential, and not DFT, 7 runs (193 to 194 atoms): 5 to 12 s each on one shared H100.", "HSE06 relaxation in our DFT code, 3 runs (193 to 194 atoms): 19 to 55 s each on one H100.", "r²SCAN displacements of hydrogen in our DFT code (193 atoms): 768 s on 16 vCPUs (AMD EPYC).", "HSE06 single point with a search for lower states in our DFT code, 3 runs (194 atoms): 42 to 47 s each on one H100."]}